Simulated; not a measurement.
{"formula": "CaNiBN", "space_group": "P4/nmm", "property": "electric field gradients and quadrupole couplings", "method": {"name": "r²SCAN", "program": "our DFT code", "known_error": "In our tests on 74 crystals, 83 quadrupole couplings of various elements lay typically 10% from the measured ones, and within 25% four times in five, though small ones can be far off."}, "notes": ["The gradients are for atoms at rest. Vzz is the tensor's principal value of largest size. A coupling is the size of eQVzz/h, for the isotope's tabulated quadrupole moment Q (Stone, IAEA, INDC(NDS)-0833, 2021).", "The gradient at Ni is less sure than the known error says. In our repeats of gradients over 0.3 × 10²¹ V/m² that passed our other checks, our DFT code's and VASP's sizes differed by over a quarter at 17 of 48 sites of Ni and 12 of 44 of Ir, against 4% of all others."], "caution": "Some of these results are doubtful; see the notes after them.", "structure": {"origin_choice": 2, "cell": {"a": 3.505, "c": 7.589}, "sites": [["Ca", "2c", 0.25, 0.25, 0.3416], ["Ni", "2a", 0.75, 0.25, 0], ["B", "2c", 0.25, 0.25, 0.8473], ["N", "2c", 0.25, 0.25, 0.6644]], "relaxed_in": "r²SCAN", "starting_structure": "a calculated one from the Materials Project"}, "values": {"sites": {"Ca": {"Vzz_1e21_V_per_m2": 1.5, "asymmetry": 0.0, "isotope": "43Ca", "quadrupole_coupling_size_MHz": 1.47, "highest_NQR_line_MHz": 0.316}, "Ni": {"Vzz_1e21_V_per_m2": 4.13, "asymmetry": 0.0, "isotope": "61Ni", "quadrupole_coupling_size_MHz": 16.2, "highest_NQR_line_MHz": 8.1}, "B": {"Vzz_1e21_V_per_m2": -2.18, "asymmetry": 0.0, "Vzz_axis": "along c (towards a neighbouring N)", "isotope": "11B", "quadrupole_coupling_size_MHz": 2.14, "highest_NQR_line_MHz": 1.07}, "N": {"Vzz_1e21_V_per_m2": -1.78, "asymmetry": 0.0, "isotope": "14N", "quadrupole_coupling_size_MHz": 0.877, "highest_NQR_line_MHz": 0.658}}}, "ground_state": {"method": "r²SCAN", "program": "our DFT code", "energy_above_hull_meV_per_atom": 0, "magnetic_order": "none"}, "notes_on_the_results": {"notes": ["By Löwdin's projections, B's p orbital along the axis of Vzz holds 0.93 electrons, and the two across it 0.80 each on average. These counts move charge from anions to cations, so they compare only between sites with like neighbours, and to about 0.03 electron. In our tests an imbalance of under 0.2 electron followed the gradient poorly.", "At Ca, Ni and N, a coarser mesh of k-points may change the gradient by up to a quarter, or by 0.04 × 10²¹ V/m² where it is small.", "The remaining notes are on the crystal's structure and ground state.", "The ground state's bands, in r²SCAN, touch or overlap only slightly, and that functional can close a real gap."]}, "run_times": {"this_property": ["Our DFT code, r²SCAN single point with electric field gradients (8 atoms, 4,332 k-points): 12 s on 16 vCPUs (AMD EPYC).", "Our DFT code, r²SCAN single point with electric field gradients (8 atoms, 1,960 k-points): 17 s on 4 vCPUs (AMD EPYC).", "Our DFT code, r²SCAN single point (8 atoms, 968 k-points): 12 s on 4 vCPUs (AMD EPYC).", "Together these used 5.1 vCPU-minutes."]}}